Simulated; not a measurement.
{"series": "on α-cristobalite SiO₂(101) with 4.9 single silanols per nm²: first MMe₃ binds at O–H and loses Me as CH₄; and in this step H₂S replaces the grafted group's Me with SH, releasing CH₄", "what_changes": "the central atom M", "about": "These values are gathered from the members' own records, and the series may have further members that aren't given here. A pair of members is compared in the methods that have both. The methods disagree on it if two put it in opposite orders, each by more than any stated margin, and it's otherwise too close to tell if one is within that margin. Signs are counted likewise. A percentage is null where the mean size is within the margin. Agreement between methods doesn't show that they're right.", "quantities": [{"quantity": "the barrier from the lowest earlier minimum on the surface to the saddle, in eV", "methods_and_checks": ["Plane-wave PAW DFT on slabs in VASP 6.6.1, with no zero-point terms. A learned potential proposed the structures, r²SCAN+rVV10 converged them, and any other method is a single point on those. This sort of step missed our check against measurements. Against 4 measured apparent activation energies, of silanes with silica's OH and of water with Al–CH₃, with zero-point terms added, r²SCAN+rVV10 was off by 0.27 eV on average (31% of their mean size), and too low in 2. On the same structures the error was 0.26 eV (30%) in HSE06-D3(BJ), 0.28 eV (33%) in rev-vdW-DF2, 0.48 eV (56%) in RPBE. Of 5 differences over 0.3 eV between those cases, r²SCAN+rVV10 had the right sign in 3, and was off by 0.45 eV (55%) on average. One reference was measured in supercritical CO₂, and one is our slope through two measured rates. No barrier of a metal precursor, or on a nitride, was checked. As a rough test of energies, one molecule's ligand exchanges in r²SCAN+rVV10 released this share of a whole cycle's measured heat, which includes the film's condensation: 72% for Al₂O₃. These checks, and any counts of repeated searches, are from calculations in our DFT code, another code. On our DFT code's structures for 81 cases, VASP's barriers and energies differed from that code's by a mean 0.016 eV in r²SCAN+rVV10 (1.4% of their mean size), by 0.009 eV or less in HSE06-D3(BJ) and RPBE (under 1%), and by 0.031 eV in rev-vdW-DF2 (3%). In the 38 quickest of 64 cases that were repeated whole, r²SCAN+rVV10's values differed by a median 0.013 eV (1%). But three of those searches ended with another path or site, and had values up to fourfold, or 1.5 eV, apart. RPBE has no dispersion term, so can put a state that dispersion binds, as it does a large adsorbed molecule, far too high. The methods' agreement is therefore also counted without it. A value “on a cluster” is a hybrid's on the slab, corrected to the named method on a cluster that is cut from it, and so isn't independent of that hybrid's."], "members": [{"member": "Ga", "note": "Its own record lists a doubt.", "r²SCAN+rVV10": 0.9, "CCSD(T) on a cluster": 1.16, "HSE06-D3(BJ)": 0.95, "rev-vdW-DF2": 0.93, "RPBE": 1.08, "ωB97M-V on a cluster": 1.09}, {"member": "In", "r²SCAN+rVV10": 0.87, "CCSD(T) on a cluster": 1.14, "HSE06-D3(BJ)": 0.89, "rev-vdW-DF2": 0.91, "RPBE": 0.94, "ωB97M-V on a cluster": 1.06}], "agreement": {"margin": 0.03, "all methods but CCSD(T) on a cluster and RPBE and ωB97M-V on a cluster": {"on_each_member's_sign": {"agree": 2, "disagree": 0}, "on_each_pair's_order": {"agree": 0, "disagree": 0, "too_close_to_tell": 1}}, "all methods": {"on_each_member's_sign": {"agree": 2, "disagree": 0}, "on_each_pair's_order": {"agree": 0, "disagree": 0, "too_close_to_tell": 1}}, "HSE06-D3(BJ) against r²SCAN+rVV10": {"on_each_member's_sign": {"agree": 2, "disagree": 0}, "on_each_pair's_order": {"agree": 0, "disagree": 0, "too_close_to_tell": 1}, "mean_difference": 0.035, "mean_absolute_difference_as_percent_of_the_mean_size": 4.0, "mean_absolute_difference_in_changes_between_members_as_percent_of_their_mean_size": 100.0}, "rev-vdW-DF2 against r²SCAN+rVV10": {"on_each_member's_sign": {"agree": 2, "disagree": 0}, "on_each_pair's_order": {"agree": 0, "disagree": 0, "too_close_to_tell": 1}, "mean_difference": 0.035, "mean_absolute_difference_as_percent_of_the_mean_size": 4.0, "mean_absolute_difference_in_changes_between_members_as_percent_of_their_mean_size": 33.3}, "CCSD(T) on a cluster against r²SCAN+rVV10": {"on_each_member's_sign": {"agree": 2, "disagree": 0}, "on_each_pair's_order": {"agree": 0, "disagree": 0, "too_close_to_tell": 1}, "mean_difference": 0.265, "mean_absolute_difference_as_percent_of_the_mean_size": 29.9, "mean_absolute_difference_in_changes_between_members_as_percent_of_their_mean_size": 33.3}, "RPBE against r²SCAN+rVV10": {"on_each_member's_sign": {"agree": 2, "disagree": 0}, "on_each_pair's_order": {"agree": 0, "disagree": 0, "too_close_to_tell": 1}, "mean_difference": 0.125, "mean_absolute_difference_as_percent_of_the_mean_size": 14.1, "mean_absolute_difference_in_changes_between_members_as_percent_of_their_mean_size": 366.7}, "ωB97M-V on a cluster against r²SCAN+rVV10": {"on_each_member's_sign": {"agree": 2, "disagree": 0}, "on_each_pair's_order": {"agree": 0, "disagree": 0, "too_close_to_tell": 1}, "mean_difference": 0.19, "mean_absolute_difference_as_percent_of_the_mean_size": 21.5, "mean_absolute_difference_in_changes_between_members_as_percent_of_their_mean_size": 0.0}}}, {"quantity": "the largest rise on the whole way from the reactants to the products, any desorption included, in eV", "methods_and_checks": ["Plane-wave PAW DFT on slabs in VASP 6.6.1, with no zero-point terms. A learned potential proposed the structures, r²SCAN+rVV10 converged them, and any other method is a single point on those. This sort of step missed our check against measurements. Against 4 measured apparent activation energies, of silanes with silica's OH and of water with Al–CH₃, with zero-point terms added, r²SCAN+rVV10 was off by 0.27 eV on average (31% of their mean size), and too low in 2. On the same structures the error was 0.26 eV (30%) in HSE06-D3(BJ), 0.28 eV (33%) in rev-vdW-DF2, 0.48 eV (56%) in RPBE. Of 5 differences over 0.3 eV between those cases, r²SCAN+rVV10 had the right sign in 3, and was off by 0.45 eV (55%) on average. One reference was measured in supercritical CO₂, and one is our slope through two measured rates. No barrier of a metal precursor, or on a nitride, was checked. As a rough test of energies, one molecule's ligand exchanges in r²SCAN+rVV10 released this share of a whole cycle's measured heat, which includes the film's condensation: 72% for Al₂O₃. These checks, and any counts of repeated searches, are from calculations in our DFT code, another code. On our DFT code's structures for 81 cases, VASP's barriers and energies differed from that code's by a mean 0.016 eV in r²SCAN+rVV10 (1.4% of their mean size), by 0.009 eV or less in HSE06-D3(BJ) and RPBE (under 1%), and by 0.031 eV in rev-vdW-DF2 (3%). In the 38 quickest of 64 cases that were repeated whole, r²SCAN+rVV10's values differed by a median 0.013 eV (1%). But three of those searches ended with another path or site, and had values up to fourfold, or 1.5 eV, apart. RPBE has no dispersion term, so can put a state that dispersion binds, as it does a large adsorbed molecule, far too high. The methods' agreement is therefore also counted without it. A value “on a cluster” is a hybrid's on the slab, corrected to the named method on a cluster that is cut from it, and so isn't independent of that hybrid's."], "members": [{"member": "Ga", "note": "Its own record lists a doubt.", "r²SCAN+rVV10": 0.9, "CCSD(T) on a cluster": 1.16, "HSE06-D3(BJ)": 0.95, "rev-vdW-DF2": 0.93, "RPBE": 1.08, "ωB97M-V on a cluster": 1.09}, {"member": "In", "r²SCAN+rVV10": 0.87, "CCSD(T) on a cluster": 1.14, "HSE06-D3(BJ)": 0.89, "rev-vdW-DF2": 0.91, "RPBE": 0.94, "ωB97M-V on a cluster": 1.06}], "agreement": {"margin": 0.03, "all methods but CCSD(T) on a cluster and RPBE and ωB97M-V on a cluster": {"on_each_member's_sign": {"agree": 2, "disagree": 0}, "on_each_pair's_order": {"agree": 0, "disagree": 0, "too_close_to_tell": 1}}, "all methods": {"on_each_member's_sign": {"agree": 2, "disagree": 0}, "on_each_pair's_order": {"agree": 0, "disagree": 0, "too_close_to_tell": 1}}, "HSE06-D3(BJ) against r²SCAN+rVV10": {"on_each_member's_sign": {"agree": 2, "disagree": 0}, "on_each_pair's_order": {"agree": 0, "disagree": 0, "too_close_to_tell": 1}, "mean_difference": 0.035, "mean_absolute_difference_as_percent_of_the_mean_size": 4.0, "mean_absolute_difference_in_changes_between_members_as_percent_of_their_mean_size": 100.0}, "rev-vdW-DF2 against r²SCAN+rVV10": {"on_each_member's_sign": {"agree": 2, "disagree": 0}, "on_each_pair's_order": {"agree": 0, "disagree": 0, "too_close_to_tell": 1}, "mean_difference": 0.035, "mean_absolute_difference_as_percent_of_the_mean_size": 4.0, "mean_absolute_difference_in_changes_between_members_as_percent_of_their_mean_size": 33.3}, "CCSD(T) on a cluster against r²SCAN+rVV10": {"on_each_member's_sign": {"agree": 2, "disagree": 0}, "on_each_pair's_order": {"agree": 0, "disagree": 0, "too_close_to_tell": 1}, "mean_difference": 0.265, "mean_absolute_difference_as_percent_of_the_mean_size": 29.9, "mean_absolute_difference_in_changes_between_members_as_percent_of_their_mean_size": 33.3}, "RPBE against r²SCAN+rVV10": {"on_each_member's_sign": {"agree": 2, "disagree": 0}, "on_each_pair's_order": {"agree": 0, "disagree": 0, "too_close_to_tell": 1}, "mean_difference": 0.125, "mean_absolute_difference_as_percent_of_the_mean_size": 14.1, "mean_absolute_difference_in_changes_between_members_as_percent_of_their_mean_size": 366.7}, "ωB97M-V on a cluster against r²SCAN+rVV10": {"on_each_member's_sign": {"agree": 2, "disagree": 0}, "on_each_pair's_order": {"agree": 0, "disagree": 0, "too_close_to_tell": 1}, "mean_difference": 0.19, "mean_absolute_difference_as_percent_of_the_mean_size": 21.5, "mean_absolute_difference_in_changes_between_members_as_percent_of_their_mean_size": 0.0}}}, {"quantity": "the saddle's energy from the gas, in eV", "methods_and_checks": ["Plane-wave PAW DFT on slabs in VASP 6.6.1, with no zero-point terms. A learned potential proposed the structures, r²SCAN+rVV10 converged them, and any other method is a single point on those. This sort of step missed our check against measurements. Against 4 measured apparent activation energies, of silanes with silica's OH and of water with Al–CH₃, with zero-point terms added, r²SCAN+rVV10 was off by 0.27 eV on average (31% of their mean size), and too low in 2. On the same structures the error was 0.26 eV (30%) in HSE06-D3(BJ), 0.28 eV (33%) in rev-vdW-DF2, 0.48 eV (56%) in RPBE. Of 5 differences over 0.3 eV between those cases, r²SCAN+rVV10 had the right sign in 3, and was off by 0.45 eV (55%) on average. One reference was measured in supercritical CO₂, and one is our slope through two measured rates. No barrier of a metal precursor, or on a nitride, was checked. As a rough test of energies, one molecule's ligand exchanges in r²SCAN+rVV10 released this share of a whole cycle's measured heat, which includes the film's condensation: 72% for Al₂O₃. These checks, and any counts of repeated searches, are from calculations in our DFT code, another code. On our DFT code's structures for 81 cases, VASP's barriers and energies differed from that code's by a mean 0.016 eV in r²SCAN+rVV10 (1.4% of their mean size), by 0.009 eV or less in HSE06-D3(BJ) and RPBE (under 1%), and by 0.031 eV in rev-vdW-DF2 (3%). In the 38 quickest of 64 cases that were repeated whole, r²SCAN+rVV10's values differed by a median 0.013 eV (1%). But three of those searches ended with another path or site, and had values up to fourfold, or 1.5 eV, apart. RPBE has no dispersion term, so can put a state that dispersion binds, as it does a large adsorbed molecule, far too high. The methods' agreement is therefore also counted without it. A value “on a cluster” is a hybrid's on the slab, corrected to the named method on a cluster that is cut from it, and so isn't independent of that hybrid's."], "members": [{"member": "Ga", "note": "Its own record lists a doubt.", "r²SCAN+rVV10": 0.47, "CCSD(T) on a cluster": 0.76, "HSE06-D3(BJ)": 0.44, "rev-vdW-DF2": 0.52, "RPBE": 0.9, "ωB97M-V on a cluster": 0.7}, {"member": "In", "r²SCAN+rVV10": 0.41, "CCSD(T) on a cluster": 0.71, "HSE06-D3(BJ)": 0.42, "rev-vdW-DF2": 0.5, "RPBE": 0.88, "ωB97M-V on a cluster": 0.63}], "agreement": {"margin": 0.03, "all methods but CCSD(T) on a cluster and RPBE and ωB97M-V on a cluster": {"on_each_member's_sign": {"agree": 2, "disagree": 0}, "on_each_pair's_order": {"agree": 0, "disagree": 0, "too_close_to_tell": 1}}, "all methods": {"on_each_member's_sign": {"agree": 2, "disagree": 0}, "on_each_pair's_order": {"agree": 0, "disagree": 0, "too_close_to_tell": 1}}, "HSE06-D3(BJ) against r²SCAN+rVV10": {"on_each_member's_sign": {"agree": 2, "disagree": 0}, "on_each_pair's_order": {"agree": 0, "disagree": 0, "too_close_to_tell": 1}, "mean_difference": -0.01, "mean_absolute_difference_as_percent_of_the_mean_size": 4.5, "mean_absolute_difference_in_changes_between_members_as_percent_of_their_mean_size": 66.7}, "rev-vdW-DF2 against r²SCAN+rVV10": {"on_each_member's_sign": {"agree": 2, "disagree": 0}, "on_each_pair's_order": {"agree": 0, "disagree": 0, "too_close_to_tell": 1}, "mean_difference": 0.07, "mean_absolute_difference_as_percent_of_the_mean_size": 15.9, "mean_absolute_difference_in_changes_between_members_as_percent_of_their_mean_size": 66.7}, "CCSD(T) on a cluster against r²SCAN+rVV10": {"on_each_member's_sign": {"agree": 2, "disagree": 0}, "on_each_pair's_order": {"agree": 1, "disagree": 0}, "mean_difference": 0.295, "mean_absolute_difference_as_percent_of_the_mean_size": 67.0, "mean_absolute_difference_in_changes_between_members_as_percent_of_their_mean_size": 16.7}, "RPBE against r²SCAN+rVV10": {"on_each_member's_sign": {"agree": 2, "disagree": 0}, "on_each_pair's_order": {"agree": 0, "disagree": 0, "too_close_to_tell": 1}, "mean_difference": 0.45, "mean_absolute_difference_as_percent_of_the_mean_size": 102.3, "mean_absolute_difference_in_changes_between_members_as_percent_of_their_mean_size": 66.7}, "ωB97M-V on a cluster against r²SCAN+rVV10": {"on_each_member's_sign": {"agree": 2, "disagree": 0}, "on_each_pair's_order": {"agree": 1, "disagree": 0}, "mean_difference": 0.225, "mean_absolute_difference_as_percent_of_the_mean_size": 51.1, "mean_absolute_difference_in_changes_between_members_as_percent_of_their_mean_size": 16.7}}}, {"quantity": "the adsorption energy, in eV", "methods_and_checks": ["Plane-wave PAW DFT on slabs in VASP 6.6.1, with no zero-point terms. A learned potential proposed the structures, r²SCAN+rVV10 converged them, and any other method is a single point on those. This sort of step missed our check against measurements. Against 4 measured apparent activation energies, of silanes with silica's OH and of water with Al–CH₃, with zero-point terms added, r²SCAN+rVV10 was off by 0.27 eV on average (31% of their mean size), and too low in 2. On the same structures the error was 0.26 eV (30%) in HSE06-D3(BJ), 0.28 eV (33%) in rev-vdW-DF2, 0.48 eV (56%) in RPBE. Of 5 differences over 0.3 eV between those cases, r²SCAN+rVV10 had the right sign in 3, and was off by 0.45 eV (55%) on average. One reference was measured in supercritical CO₂, and one is our slope through two measured rates. No barrier of a metal precursor, or on a nitride, was checked. As a rough test of energies, one molecule's ligand exchanges in r²SCAN+rVV10 released this share of a whole cycle's measured heat, which includes the film's condensation: 72% for Al₂O₃. These checks, and any counts of repeated searches, are from calculations in our DFT code, another code. On our DFT code's structures for 81 cases, VASP's barriers and energies differed from that code's by a mean 0.016 eV in r²SCAN+rVV10 (1.4% of their mean size), by 0.009 eV or less in HSE06-D3(BJ) and RPBE (under 1%), and by 0.031 eV in rev-vdW-DF2 (3%). In the 38 quickest of 64 cases that were repeated whole, r²SCAN+rVV10's values differed by a median 0.013 eV (1%). But three of those searches ended with another path or site, and had values up to fourfold, or 1.5 eV, apart. RPBE has no dispersion term, so can put a state that dispersion binds, as it does a large adsorbed molecule, far too high. The methods' agreement is therefore also counted without it. A value “on a cluster” is a hybrid's on the slab, corrected to the named method on a cluster that is cut from it, and so isn't independent of that hybrid's."], "members": [{"member": "Ga", "note": "Its own record lists a doubt. In its adsorbed state a bond of the surface's own has already changed.", "r²SCAN+rVV10": -0.43, "CCSD(T) on a cluster": -0.4, "HSE06-D3(BJ)": -0.51, "rev-vdW-DF2": -0.41, "RPBE": -0.18, "ωB97M-V on a cluster": -0.39}, {"member": "In", "r²SCAN+rVV10": -0.45, "CCSD(T) on a cluster": -0.43, "HSE06-D3(BJ)": -0.46, "rev-vdW-DF2": -0.41, "RPBE": -0.07, "ωB97M-V on a cluster": -0.43}], "agreement": {"margin": 0.03, "all methods but CCSD(T) on a cluster and RPBE and ωB97M-V on a cluster": {"on_each_member's_sign": {"agree": 2, "disagree": 0}, "on_each_pair's_order": {"agree": 0, "disagree": 0, "too_close_to_tell": 1}}, "all methods": {"on_each_member's_sign": {"agree": 2, "disagree": 0}, "on_each_pair's_order": {"agree": 0, "disagree": 1}}, "HSE06-D3(BJ) against r²SCAN+rVV10": {"on_each_member's_sign": {"agree": 2, "disagree": 0}, "on_each_pair's_order": {"agree": 0, "disagree": 0, "too_close_to_tell": 1}, "mean_difference": -0.045, "mean_absolute_difference_as_percent_of_the_mean_size": 10.2, "mean_absolute_difference_in_changes_between_members_as_percent_of_their_mean_size": null}, "rev-vdW-DF2 against r²SCAN+rVV10": {"on_each_member's_sign": {"agree": 2, "disagree": 0}, "on_each_pair's_order": {"agree": 0, "disagree": 0, "too_close_to_tell": 1}, "mean_difference": 0.03, "mean_absolute_difference_as_percent_of_the_mean_size": 6.8, "mean_absolute_difference_in_changes_between_members_as_percent_of_their_mean_size": null}, "CCSD(T) on a cluster against r²SCAN+rVV10": {"on_each_member's_sign": {"agree": 2, "disagree": 0}, "on_each_pair's_order": {"agree": 0, "disagree": 0, "too_close_to_tell": 1}, "mean_difference": 0.025, "mean_absolute_difference_as_percent_of_the_mean_size": 5.7, "mean_absolute_difference_in_changes_between_members_as_percent_of_their_mean_size": null}, "RPBE against r²SCAN+rVV10": {"on_each_member's_sign": {"agree": 2, "disagree": 0}, "on_each_pair's_order": {"agree": 0, "disagree": 0, "too_close_to_tell": 1}, "mean_difference": 0.315, "mean_absolute_difference_as_percent_of_the_mean_size": 71.6, "mean_absolute_difference_in_changes_between_members_as_percent_of_their_mean_size": null}, "ωB97M-V on a cluster against r²SCAN+rVV10": {"on_each_member's_sign": {"agree": 2, "disagree": 0}, "on_each_pair's_order": {"agree": 0, "disagree": 0, "too_close_to_tell": 1}, "mean_difference": 0.03, "mean_absolute_difference_as_percent_of_the_mean_size": 6.8, "mean_absolute_difference_in_changes_between_members_as_percent_of_their_mean_size": null}}}, {"quantity": "the reaction energy, in eV", "methods_and_checks": ["Plane-wave PAW DFT on slabs in VASP 6.6.1, with no zero-point terms. A learned potential proposed the structures, r²SCAN+rVV10 converged them, and any other method is a single point on those. This sort of step missed our check against measurements. Against 4 measured apparent activation energies, of silanes with silica's OH and of water with Al–CH₃, with zero-point terms added, r²SCAN+rVV10 was off by 0.27 eV on average (31% of their mean size), and too low in 2. On the same structures the error was 0.26 eV (30%) in HSE06-D3(BJ), 0.28 eV (33%) in rev-vdW-DF2, 0.48 eV (56%) in RPBE. Of 5 differences over 0.3 eV between those cases, r²SCAN+rVV10 had the right sign in 3, and was off by 0.45 eV (55%) on average. One reference was measured in supercritical CO₂, and one is our slope through two measured rates. No barrier of a metal precursor, or on a nitride, was checked. As a rough test of energies, one molecule's ligand exchanges in r²SCAN+rVV10 released this share of a whole cycle's measured heat, which includes the film's condensation: 72% for Al₂O₃. These checks, and any counts of repeated searches, are from calculations in our DFT code, another code. On our DFT code's structures for 81 cases, VASP's barriers and energies differed from that code's by a mean 0.016 eV in r²SCAN+rVV10 (1.4% of their mean size), by 0.009 eV or less in HSE06-D3(BJ) and RPBE (under 1%), and by 0.031 eV in rev-vdW-DF2 (3%). In the 38 quickest of 64 cases that were repeated whole, r²SCAN+rVV10's values differed by a median 0.013 eV (1%). But three of those searches ended with another path or site, and had values up to fourfold, or 1.5 eV, apart. RPBE has no dispersion term, so can put a state that dispersion binds, as it does a large adsorbed molecule, far too high. The methods' agreement is therefore also counted without it. A value “on a cluster” is a hybrid's on the slab, corrected to the named method on a cluster that is cut from it, and so isn't independent of that hybrid's."], "members": [{"member": "Ga", "note": "Its own record lists a doubt.", "r²SCAN+rVV10": -1.22, "HSE06-D3(BJ)": -1.23, "rev-vdW-DF2": -1.15, "RPBE": -1.15}, {"member": "In", "r²SCAN+rVV10": -1.34, "HSE06-D3(BJ)": -1.35, "rev-vdW-DF2": -1.24, "RPBE": -1.26}], "agreement": {"margin": 0.03, "all methods but RPBE": {"on_each_member's_sign": {"agree": 2, "disagree": 0}, "on_each_pair's_order": {"agree": 1, "disagree": 0}}, "all methods": {"on_each_member's_sign": {"agree": 2, "disagree": 0}, "on_each_pair's_order": {"agree": 1, "disagree": 0}}, "HSE06-D3(BJ) against r²SCAN+rVV10": {"on_each_member's_sign": {"agree": 2, "disagree": 0}, "on_each_pair's_order": {"agree": 1, "disagree": 0}, "mean_difference": -0.01, "mean_absolute_difference_as_percent_of_the_mean_size": 0.8, "mean_absolute_difference_in_changes_between_members_as_percent_of_their_mean_size": 0.0}, "rev-vdW-DF2 against r²SCAN+rVV10": {"on_each_member's_sign": {"agree": 2, "disagree": 0}, "on_each_pair's_order": {"agree": 1, "disagree": 0}, "mean_difference": 0.085, "mean_absolute_difference_as_percent_of_the_mean_size": 6.6, "mean_absolute_difference_in_changes_between_members_as_percent_of_their_mean_size": 25.0}, "RPBE against r²SCAN+rVV10": {"on_each_member's_sign": {"agree": 2, "disagree": 0}, "on_each_pair's_order": {"agree": 1, "disagree": 0}, "mean_difference": 0.075, "mean_absolute_difference_as_percent_of_the_mean_size": 5.9, "mean_absolute_difference_in_changes_between_members_as_percent_of_their_mean_size": 8.3}}}]}